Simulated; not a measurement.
{"formula": "Na2Au3TlAs2", "space_group": "R-3m", "property": "plasma frequency and Fermi velocity", "method": {"name": "r²SCAN", "program": "The DFT code and BoltzTraP2 26.3.1", "known_error": "In our tests on 28 metals, its plasma frequencies missed the measured ones by 13% in the median and were mostly too high, most of all in the magnets Fe and FeSn, at 1.7 and 2.6 times the measured."}, "notes": ["BoltzTraP2 interpolated the bands from 8866 irreducible k-points. The sums over the Fermi surface are at 300 K, without spin–orbit coupling. The plasma frequency is Drude's, unscreened. All electrons are taken to have one mean free path λ, which isn't calculated. Correlations that make electrons heavier are left out."], "caution": "Some of these results are doubtful; see the notes after them.", "structure": {"cell": {"a": 5.774, "c": 19.623}, "sites": [["Na", "6c", 0, 0, 0.4145], ["Au", "9d", 0.5, 0, 0.5], ["Tl", "3a", 0, 0, 0], ["As", "6c", 0, 0, 0.2636]], "relaxed_in": "r²SCAN", "starting_structure": "a calculated one, made by putting other elements into a structure from the Materials Project or the Crystallography Open Database and relaxing it with the learned potential PET-OMat"}, "values": {"plasma_frequency_eV": 0.68, "rms_fermi_velocity_1e5_m_per_s": 3.87, "resistivity_times_mean_free_path_1e-16_ohm_m2": 480, "lowest_plasma_frequency_eV": 0.35, "highest_plasma_frequency_eV": 0.8, "resistivity_times_mean_free_path_along_best_axis_1e-16_ohm_m2": 356, "resistivity_times_mean_free_path_along_worst_axis_1e-16_ohm_m2": null}, "ground_state": {"method": "r²SCAN", "program": "dft", "energy_above_hull_meV_per_atom": 7, "magnetic_order": "none"}, "notes_on_the_results": {"notes": ["The plasma frequency is 0.80 eV in the ab plane and 0.35 along c, with a root mean square of 0.68. On their own k-mesh, these sums have 0.028 states per eV and atom at the Fermi level.", "The resistivity times λ is 356 × 10⁻¹⁶ Ω m² in the ab plane and 1600 along c, with a harmonic mean of 480. A product of over 999 isn't given as a value, since it is only rough, and the k-mesh's noise can make it far too low.", "In this method it has few carriers, whose number rests on a slight overlap of the bands, so these figures are only rough.", "The remaining notes are on the crystal's structure and ground state.", "The ground state's bands, in r²SCAN, touch or overlap only slightly, and that functional can close a real gap."]}, "run_times": {"this_property": ["r²SCAN single point with band energies (8 atoms, 245 k-points, bands at 55 k-points): 22 s on 4 vCPUs (Intel Xeon).", "r²SCAN single point with band energies, 15 runs (8 atoms, 245 k-points): from 9 s (bands at 144 k-points) to 85 s (bands at 1,392 k-points) on 16 vCPUs (Intel Xeon), summing to 7.8 min.", "BoltzTraP2, band interpolation and Boltzmann transport, 5 runs (8 atoms, 3 bands): from 3 s (55 irreducible k-points) to 46 s (2,784 irreducible k-points) on 4 vCPUs (AMD EPYC), summing to 60 s.", "BoltzTraP2, band interpolation and Boltzmann transport (8 atoms, 3 bands, 8,866 irreducible k-points): 4.8 min on 32 vCPUs (Intel Xeon).", "Together these used 4.7 vCPU-hours."]}}